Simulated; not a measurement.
{"formula": "SrCaBi2", "space_group": "P4/mmm", "property": "relaxed structure and formation energy", "method": {"name": "r²SCAN+rVV10", "program": "dft"}, "notes": ["A learned potential took the relaxation's first steps, and DFT finished it. No distortion of lower symmetry was looked for, except any that an order of spins or orbitals brings, so the crystal may be unstable against one.", "The values with spin–orbit coupling rest on a further run, with no atom moved. All the others leave it out.", "The hull is built from a list of measured and predicted phases of these elements, in the same method. Most of those were relaxed by a learned potential and then loosely by DFT, which in a few left the potential's cell as it was.", "Without spin–orbit coupling, which lowers free atoms of Tl, Pb, Bi and Po, the cohesive energy is too high.", "The states at the Fermi level are averaged over about 0.1 eV.", "The formation energy is relative to fcc Sr (ferromagnetic in r²SCAN+rVV10, unlike the real metal; the moments lower that metal by about 8 meV per Sr atom), fcc Ca and rhombohedral Bi.", "Our list of phases has no other structure of this formula, so none was compared."], "values": {"formation_energy_eV_per_atom": -0.89, "energy_above_hull_meV_per_atom": 99, "cohesive_energy_eV_per_atom": 3.2, "band_gap_eV": 0.0, "states_at_fermi_level_per_eV_per_atom": 0.34, "unenhanced_sommerfeld_coefficient_mJ_per_K2_per_mol_of_atoms": 0.8, "density_g_per_cm3": 7.03, "volume_Å3_per_atom": 32.21, "magnetic_order": "none", "formation_energy_with_spin_orbit_eV_per_atom": -0.894, "band_gap_with_spin_orbit_eV": 0.0, "states_at_fermi_level_with_spin_orbit_per_eV_per_atom": 0.34, "dimensions_of_bonding": 3, "is_polar": false, "nearest_neighbours_Å": {"Ca–Bi": 3.49, "Sr–Bi": 3.49}, "neighbours": {"Sr": "8 Bi at 3.49 Å and 4 Ca at 3.81 Å", "Ca": "8 Bi at 3.49 Å and 4 Sr at 3.81 Å", "Bi": "4 Sr at 3.49 Å and 4 Ca at 3.49 Å"}, "shortest_distances_of_other_pairs_Å": {"Bi–Bi": 3.81}, "lowest_mixture_of_other_formulas": [{"formula": "Sr2Ca3Bi4", "space_group": "P2_1/c", "share_of_atoms": 0.533, "formation_energy_eV_per_atom": -1.075, "structure_is_from": "Alexandria"}, {"formula": "Sr2Bi3", "space_group": "Pnna", "share_of_atoms": 0.329, "formation_energy_eV_per_atom": -0.855, "structure_is_from": "the Materials Project"}, {"formula": "Ca11Bi10", "space_group": "I4/mmm", "share_of_atoms": 0.138, "formation_energy_eV_per_atom": -0.98, "structure_is_from": "the Materials Project"}], "energy_above_that_mixture_meV_per_atom": 99}, "structure": {"cell": {"a": 5.394, "c": 4.429}, "sites": [["Sr", "1a", 0, 0, 0], ["Ca", "1c", 0.5, 0.5, 0], ["Bi", "2e", 0, 0.5, 0.5]], "relaxed_in": "r²SCAN+rVV10", "before_relaxation": {"source": "a calculated one from the Alexandria database", "space_group": "P4/mmm", "cell": {"a": 5.462, "c": 4.497}, "sites": [["Sr", "1a", 0, 0, 0], ["Ca", "1c", 0.5, 0.5, 0], ["Bi", "2e", 0, 0.5, 0.5]]}}, "notes_on_the_results": {"notes": ["No moments survive from a start with parallel spins."], "on_the_method": {"known_error": "On compounds with a large volume per atom in our tests, it missed measured formation enthalpies by 0.06 eV per atom and volumes by 1.7% on average. Its competing phases and elements may have used any of our builds. Put on one zero, their energies agreed within 0.13 meV per atom in nine of ten, but about one magnetic run in fifty ended in another state."}}, "run_times": {"relaxation_and_ground_state": ["The learned potential PET-MAD, first guess at the structure, which DFT may not use (4 atoms): 15 s on 4 vCPUs (Intel Xeon).", "r²SCAN+rVV10 single point, 3 runs (4 atoms): from 7 s (250 k-points, light settings) to 11 s (250 k-points, spin-polarised, light settings) on 4 vCPUs (Intel Xeon), summing to 26 s.", "r²SCAN+rVV10 relaxation (4 atoms, 300 k-points, 4 steps): 12 s on 4 vCPUs (Intel Xeon).", "r²SCAN+rVV10 relaxation (4 atoms, 1,620 k-points, 4 steps): 9 s on 16 vCPUs (Intel Xeon).", "r²SCAN+rVV10 single point with band energies (4 atoms, 350 k-points, bands at 176 k-points): 12 s on 4 vCPUs (AMD EPYC).", "r²SCAN+rVV10 single point with density of states (4 atoms, 1,573 k-points): 9 s on 16 vCPUs (AMD EPYC).", "r²SCAN+rVV10+SOC single point with density of states (4 atoms, 1,573 k-points): 13 s on 16 vCPUs (Intel Xeon).", "Together these used 13 vCPU-minutes."]}}